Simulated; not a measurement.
{"formula": "Ba5Sb2O2", "space_group": "P4/mmm", "property": "lattice thermal conductivity", "of": {"temperature_K": 600}, "method": {"name": "the phonons' Boltzmann equation with three-phonon, four-phonon and isotope scattering, and wave-like tunnelling between branches, on forces from r²SCAN+rVV10", "program": "The DFT code, phono3py 4.13 and FourPhonon 1.3, with our own scripts for the force constants", "known_error": "In our tests near 300 K, some in PBEsol, crystals that were too anharmonic for this method or had imaginary modes came out at 0.3 to 4 times the measured value."}, "notes": ["The crystal is taken as perfectly ordered, and any mixing of its elements on one kind of site, as in a solid solution, would usually lower the conductivity, and greatly if their masses differ widely.", "An element's sites are numbered in the order in which the structure lists them.", "Wavevectors q are in the reciprocal axes of the conventional cell.", "The values leave out spin–orbit coupling.", "The remaining notes are on the crystal's structure and ground state.", "Without spin–orbit coupling, a narrow gap in r²SCAN+rVV10 of a compound of Sb, Te, Hg or Tl can be too wide as well as too narrow.", "With spin–orbit coupling a gap in r²SCAN+rVV10 is usually too narrow, so it needn't be nearer the real one than the gap without."], "caution": "Some of these results are doubtful; see the notes after them.", "structure": {"cell": {"a": 5.334, "c": 10.475}, "sites": [["Ba", "1a", 0, 0, 0], ["Ba", "4i", 0, 0.5, 0.2817], ["Sb", "1c", 0.5, 0.5, 0], ["Sb", "1d", 0.5, 0.5, 0.5], ["O", "2g", 0, 0, 0.2432]], "relaxed_in": "r²SCAN+rVV10", "starting_structure": "a calculated one from the Alexandria database"}, "values": {"conductivity_W_per_m_K": null}, "ground_state": {"method": "r²SCAN+rVV10", "program": "dft", "energy_above_hull_meV_per_atom": 42, "magnetic_order": "none"}, "notes_on_the_results": {"notes": ["The conductivity isn't settled, since at 600 K the calculated widths of its phonons are on average 18.4% of their frequencies, counting none as over 100%, and we trust this perturbation theory only up to 8%. The fitted force constants give no imaginary phonon.", "The solution itself came to 0.60 W/(m K), as a mean over directions. That and the figures below may be far off, and count as no values. In our tests, crystals that were too anharmonic mostly came out at 0.4 to 0.9 times their measured conductivities, but CuI at 4 times. The force constants were fitted to the forces in 86 randomly displaced supercells, with Born charges found by perturbation theory with r²SCAN.", "By direction, the solution came to 0.63 W/(m K) in the plane of a and b, and 0.53 along c.", "The heat capacity is 1.24 MJ/(m³ K). In displacements as large as classical thermal motion's, the cubic forces are 27% of the harmonic ones. The strongest bonds set that figure, which says little of a loosely held atom. Over all the modes, most of which carry little heat, the phonons' widths are on average 18.4% of their frequencies. Four-phonon collisions make 25% of the scattering of those that carry the heat.", "Half of the heat is carried by phonons below 38 cm⁻¹, and nine tenths below 169, in a spectrum that reaches 359 and whose widest gap runs from 311 to 333. Half is carried by free paths of over 2.3 nm, in modes that hold 2.8% of the heat capacity. Half is carried by phonons that are faster than 1.8 km/s, and half by those that live longer than 1.7 ps. These medians follow whichever modes still carry the heat, so more scattering can raise them.", "By frequency, in steps of 25 cm⁻¹ from zero, the shares of the heat are 33, 28, 15, 8, 3, 1, 2, 3 and 1%, with 5% above 225. By branch, counted from the lowest at each wavevector, the first 6 carry 17, 22, 16, 5, 4 and 3%, and the other 21 together 34%.", "These are the 8 modes with the largest shares of the heat on this mesh of 1,183 wavevectors, each with its number of equivalent wavevectors, its frequency, speed and lifetime, and their joint share: branch 3 at q = (0, 0, 1/7), ×2, 17 cm⁻¹, 3.6 km/s, 21 ps, 3.1%; branch 2 at q = (1/13, 0, 0), ×4, 12 cm⁻¹, 2.3 km/s, 22 ps, 2.7%; branch 2 at q = (1/13, 0, 1/7), ×8, 14 cm⁻¹, 2.1 km/s, 15 ps, 2.5%; branch 1 at q = (1/13, 0, 0), ×4, 8 cm⁻¹, 1.8 km/s, 31 ps, 2.3%; branch 3 at q = (1/13, 0, 1/7), ×8, 22 cm⁻¹, 3.2 km/s, 4.8 ps, 2.0%; branch 2 at q = (1/13, 1/13, 1/7), ×8, 17 cm⁻¹, 2.1 km/s, 11 ps, 1.7%; branch 3 at q = (1/13, 1/13, 1/7), ×8, 30 cm⁻¹, 3.5 km/s, 3.8 ps, 1.6%; branch 1 at q = (0, 0, 1/7), ×2, 8 cm⁻¹, 1.8 km/s, 42 ps, 1.4%. The modes nearest Γ also stand for the longer waves that the mesh misses, so their shares, and those of the lowest frequencies, depend on the mesh. The four-phonon rates are sampled at random, so the lifetime and share of a mode that is scattered mostly that way can be far off.", "It would be 24% higher without four-phonon scattering, the same with one isotope of each element, and 1% higher by relaxation times. Tunnelling between modes gives 36% of it, or 0.21 W/(m K), which is left out of the shares of the heat above. Our own correction for the longest sound waves, which phono3py's mesh samples poorly, gives 6% of the conductivity. In grains of 100 nm, whose walls scatter every phonon, it is 0.56 W/(m K), or 93% as much. That includes 0.21 W/(m K) of tunnelling, which was calculated again with the walls' scattering added to the modes' widths. Of the heat in those grains, tunnelling aside, half is carried below 42 cm⁻¹ and nine tenths below 189, and the lowest three branches carry 50%. With tunnelling, the conductivity within such a grain is 0.60 W/(m K) along a, 0.60 along b and 0.48 along c. Tunnelling isn't calculated again for the mean values without four-phonon scattering and with one isotope of each element, but is held at 0.21 W/(m K).", "By the fitted force constants, the lowest optical mode at Γ is 44 cm⁻¹, moving the atoms mostly perpendicular to c, with 67% of its kinetic energy on Ba (42% on Ba1 and 25% on Ba2) and 33% on Sb (23% on Sb1); and the lowest mode of the waves that double the cell, at R, is 23 cm⁻¹, with 94% of its kinetic energy on Ba (63% on Ba2 and 31% on Ba1). Under 40 cm⁻¹ the fit can be off by tens of cm⁻¹, and can hide a weak instability. A mode can be low because its atoms are heavy, so these shares needn't show which atom is held most loosely.", "At 600 K its phonons are strongly damped. Heat then also shifts their frequencies, which is left out, and can change the value by a third or more.", "A separate calculation of its harmonic spectrum, by frozen waves, found no imaginary mode at its own wavevectors."]}, "run_times": {"this_property": ["Drawing of randomly displaced supercells: 1 s on 4 vCPUs (AMD EPYC).", "r²SCAN+rVV10 single point, 88 runs: from 8 s (27 atoms, 12 k-points) to 24 s (45 atoms, 2×2×2 k-mesh) on 16 vCPUs (AMD EPYC), summing to 22 min.", "r²SCAN+rVV10 single point, 2 runs (27 atoms, 6 k-points): 19 s each on 4 vCPUs (AMD EPYC).", "r²SCAN DFPT permittivity and Born charges with their ground state (9 atoms, 128 k-points, further k-points of its own for the field's response): 2.2 min on 4 vCPUs (Intel Xeon 6975P-C).", "phono3py and FourPhonon, phonon Boltzmann transport with three-phonon scattering and randomly sampled four-phonon processes, after a fit of force constants to given forces (9 atoms, 1,183 three-phonon q-points): 2.9 min on 16 vCPUs (AMD EPYC).", "Together these used 6.8 vCPU-hours."]}}